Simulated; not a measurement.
{"formula": "HfPt3Zn2", "space_group": "P-3m1", "property": "relaxed structure and formation energy", "method": {"name": "r²SCAN", "program": "our DFT code", "known_error": "On alloys and other crystals with few anions or none in our tests, it missed measured formation enthalpies by 0.05 eV per atom and volumes by 1.5% on average. Its competing phases and elements may have used any of our builds. Put on one zero, their energies agreed within 0.13 meV per atom in nine of ten, but about one magnetic run in fifty ended in another state."}, "notes": ["A learned potential took the relaxation's first steps, and DFT finished it. No distortion of lower symmetry was looked for, except any that an order of spins or orbitals brings, so the crystal may be unstable against one.", "The values with spin–orbit coupling rest on a further run, with no atom moved. All the others leave it out. In our tests on six compounds, our DFT code and VASP differed by 0.01 eV per atom on average in the coupling's effect on the formation energy.", "The hull is built from a list of measured and predicted phases of these elements, in the same method. Most of those were relaxed by a learned potential and then loosely by DFT, which in a few left the potential's cell as it was.", "In our tests the cohesive energies of 22 transition metals missed by 0.4 eV per atom on average, and a compound carries its elements' errors in proportion.", "The states at the Fermi level are averaged over about 0.1 eV.", "A label such as Pt1 counts that element's sites, in the structure's order.", "The formation energy is relative to hcp Hf, fcc Pt and hcp Zn.", "Our list of phases has no other structure of this formula, so none was compared."], "values": {"formation_energy_eV_per_atom": -0.796, "energy_above_hull_meV_per_atom": 75, "cohesive_energy_eV_per_atom": 5.19, "band_gap_eV": 0.0, "states_at_fermi_level_per_eV_per_atom": 0.37, "unenhanced_sommerfeld_coefficient_mJ_per_K2_per_mol_of_atoms": 0.88, "density_g_per_cm3": 15.85, "volume_Å3_per_atom": 15.62, "magnetic_order": "none", "formation_energy_with_spin_orbit_eV_per_atom": -0.767, "band_gap_with_spin_orbit_eV": 0.0, "states_at_fermi_level_with_spin_orbit_per_eV_per_atom": 0.38, "dimensions_of_bonding": 3, "is_polar": false, "nearest_neighbours_Å": {"Pt–Zn": 2.55, "Hf–Pt": 2.74}, "neighbours": {"Hf": "8 Pt (1 at 2.74, 6 at 2.77 and 1 at 2.78 Å) and 6 Zn (3 at 3.12 and 3 at 3.19 Å)", "Pt1": "5 Zn (1 at 2.55, 3 at 2.66 and 1 at 2.96 Å), 3 Hf at 2.77 Å and 3 Pt at 3.07 Å", "Pt2": "7 Zn (1 at 2.67, 3 at 2.70 and 3 at 2.73 Å), 1 Hf at 2.74 Å and 6 Pt (3 at 3.07 and 3 at 3.08 Å)", "Pt3": "4 Zn (3 at 2.70 and 1 at 2.83 Å), 4 Hf (3 at 2.77 and 1 at 2.78 Å) and 3 Pt at 3.09 Å", "Zn1": "8 Pt (6 at 2.70 and 2 at 2.96 Å) and 6 Hf at 3.19 Å", "Zn2": "8 Pt (2 at 2.55 and 6 at 2.70 Å) and 6 Zn at 3.14 Å", "Zn3": "8 Pt at 2.66 to 2.83 Å, 3 Hf at 3.12 Å and 3 Zn at 3.14 Å"}, "lowest_mixture_of_other_formulas": [{"formula": "HfPt2Zn", "space_group": "Pmmn", "share_of_atoms": 0.667, "formation_energy_eV_per_atom": -0.991, "structure_is_from": "OQMD"}, {"formula": "PtZn", "space_group": "P4/mmm", "share_of_atoms": 0.333, "formation_energy_eV_per_atom": -0.632, "structure_is_from": "the Materials Project"}], "energy_above_that_mixture_meV_per_atom": 75}, "structure": {"cell": {"a": 4.432, "c": 11.013}, "sites": [["Hf", "2d", "1/3", "2/3", 0.1737], ["Pt", "2c", 0, 0, 0.2689], ["Pt", "2d", "1/3", "2/3", 0.4221], ["Pt", "2d", "1/3", "2/3", 0.9216], ["Zn", "1a", 0, 0, 0], ["Zn", "1b", 0, 0, 0.5], ["Zn", "2d", "1/3", "2/3", 0.6647]], "relaxed_in": "r²SCAN", "before_relaxation": {"source": "a calculated one from the Alexandria database", "space_group": "P-3m1", "cell": {"a": 4.469, "c": 11.106}, "sites": [["Hf", "2d", "1/3", "2/3", 0.1733], ["Pt", "2c", 0, 0, 0.2671], ["Pt", "2d", "1/3", "2/3", 0.4199], ["Pt", "2d", "1/3", "2/3", 0.9215], ["Zn", "1a", 0, 0, 0], ["Zn", "1b", 0, 0, 0.5], ["Zn", "2d", "1/3", "2/3", 0.6642]]}}, "notes_on_the_results": {"notes": ["No lower state came from starting with parallel spins."]}, "run_times": {"relaxation_and_ground_state": ["The learned potential PET-MAD, first guess at the structure, which DFT may not use (12 atoms): 12 s on 4 vCPUs (AMD EPYC).", "Our DFT code, r²SCAN single point, 5 runs (12 atoms): from 19 s (243 k-points, light settings) to 46 s (243 k-points, spin-polarised, light settings) on 4 vCPUs (Intel Xeon), summing to 2.6 min.", "Our DFT code, r²SCAN relaxation (12 atoms, 243 k-points, 7 steps): 8 s on 16 vCPUs (AMD EPYC).", "Our DFT code, r²SCAN single point with band energies (12 atoms, 243 k-points, bands at 139 k-points): 10 s on 16 vCPUs (AMD EPYC).", "Our DFT code, r²SCAN single point with density of states (12 atoms, 144 k-points, 1,152-point k-mesh for the density of states): 8 s on 16 vCPUs (AMD EPYC).", "Our DFT code, r²SCAN+SOC single point with density of states (12 atoms, 144 k-points, 1,152-point k-mesh for the density of states): 23 s on 16 vCPUs (AMD EPYC).", "Together these used 24 vCPU-minutes."]}}